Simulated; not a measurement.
{"property": "XPS core-level shifts at a defect", "host": "zinc-blende InP", "formula": "InP", "space_group": "F-43m", "defect": "C on a site of P next to O on a site of P", "symbol": "C_P–O_P(0)", "charge": 0, "series": ["Core-level shifts of O in zinc-blende InP", "Core-level shifts of C in zinc-blende InP", "Core-level shifts of the host's atoms around a guest on a site of P next to O on a site of P in zinc-blende InP"], "method": "Every value is calculated by DFT, and not measured, in the plane-wave PAW program VASP 6.6.1. The cell has 216 sites, on a lattice from r²SCAN in our DFT code, with one mean-value k-point, a cutoff of 410 eV and the PAW files C, In, O and P_GW. The In that gets a hole has In_d instead, whose d shell is in the valence, both with the hole and without, but not in the relaxation or the table of atoms. The start is the lowest state of this charge in an earlier search of many sites, shapes and spins, in r²SCAN and HSE06. Its relaxation is in the meta-GGA r²SCAN, as a closed shell. That state's bonds, charges and core levels are used to choose at most three atoms, within 5.5 Å of the defect. On that structure, r²SCAN, the screened hybrid HSE06 and the GGA PBEsol give each one's binding energy as the difference of two total energies (ΔSCF), without and with a whole core hole. Its electron leaves the cell, the valence electrons relax, and the atoms and the other core electrons are held. The hole has no spin, and there is no spin–orbit coupling. Such an energy holds a constant of the PAW file, so only its shift is given, from a reference in the same supercell. Our own code aligns each cell with the perfect one by its far atoms' core levels, and takes out the potential of a charged defect's images, as Kumagai and Oba's point charges (Phys. Rev. B 89, 195205) in the crystal's calculated static permittivity. Bader charges are from critic2, with the smooth valence density summed in the whole density's basins, so they can differ from all-electron ones. The warm-ups start from neutral atoms' density, which in a charged cell draws a harmless warning from VASP's mixer (BRMIX).", "definitions": "A positive shift is to a higher binding energy. It's that between two peaks of one sample, with one Fermi level, in the limit of few defects. A defect that moves the Fermi level also moves all the peaks together, which isn't counted. A charged defect's own potential is counted, with no screening by free carriers or by a nearby defect of the other sign. The initial-state part is from the Kohn–Sham core level in the ground state, and the screening part is the rest, which is negative where the electrons screen the hole better than at the reference. The final state is the one that an SCF with a closed shell reached, and there are no satellites, widths or intensities. Few atoms lie beside a dilute defect, so a shift doesn't show that its peak could be seen. A small v is a vacancy.", "lab_check": "This method missed its lab check, whose mark was a mean miss of 25%. On 36 shifts of a host's atom with one or two known bonds changed, r²SCAN's mean miss was 0.63 eV, or 56% of the measured shifts' mean size (59% in HSE06 and 52% in PBEsol). Of the 34 that were measured at 0.3 eV or more, it gave 33 the right sign and 1 almost no shift, but it gave the smaller shift of Si–H in silicon the wrong sign. All are lines of O, C, Si, Ge or As, so no metal's line was checked, and none was measured at a lone defect in a bulk crystal. They are of the same bond at a surface, at an interface or in a film, where its strain, screening and charge differ. Our shift was too large in 13 of the 14 where our defect was charged (mostly O–H), and too small in 15 of the 22 where it was neutral. On 6 shifts between two forms of a guest, mostly in heavily doped or implanted samples, r²SCAN's mean miss was 2.55 eV (89%), with every sign right. Most of that miss is from two shifts in SiO₂ between forms of opposite charge, which it made about 2.5 times too large.", "known_error": "In our tests in r²SCAN, a cell about twice as large moved 35 shifts at 16 charged defects by a mean 0.02 eV (1.5% of their mean size) and at most 0.08, and 12 shifts at 6 neutral ones by a mean 0.04 eV (6%) and at most 0.15, at a deep defect in silicon. A cutoff of 600 eV with harder PAW files for the light elements moved 20 shifts by a mean 0.01 eV (0.7%). Like atoms' core levels in the perfect cells differ by up to 0.04 eV, and mostly by under 0.01, so a shift of under 0.1 eV means little. Searching 61 defects again, with three times the random moves, found a lower state at 7 of their 183 stable charges (4%).", "notes": ["With one k-point, atoms that should be alike beside a deep defect in silicon can differ in their places and shifts, and the most shifted of them is the one given. This host's narrow gap probably gives it the same error."], "lines": [{"line": "O 1s", "atom": "O1", "which": "the defect's own O", "neighbours_in_r²SCAN": "3 In at 2.21 Å", "Bader_charge_in_r²SCAN_e": -1.13, "against": "the line of O_P(+1) in the same crystal", "shift_eV": {"r²SCAN": -0.65, "HSE06": -0.68, "PBEsol": -0.62}, "agreement_between_methods": "The three methods agree on the sign. They span 0.06 eV, or 9% of their mean size.", "parts_in_r²SCAN_eV": {"initial_state": -0.87, "screening": 0.22}, "alignment_and_images_included_in_r²SCAN_eV": -0.19, "reference_sites_in_r²SCAN": [{"neighbours": "4 In at 2.34 Å", "Bader_charge_e": -1.14}]}, {"line": "C 1s", "atom": "C2", "which": "the defect's own C", "neighbours_in_r²SCAN": "4 In at 2.18 to 2.26 Å", "Bader_charge_in_r²SCAN_e": -1.15, "against": "the line of C_P(-1) in the same crystal", "shift_eV": {"r²SCAN": 0.39, "HSE06": 0.41, "PBEsol": 0.36}, "agreement_between_methods": "The three methods agree on the sign. They span 0.05 eV, or 13% of their mean size.", "parts_in_r²SCAN_eV": {"initial_state": 0.39, "screening": 0.0}, "alignment_and_images_included_in_r²SCAN_eV": 0.14, "reference_sites_in_r²SCAN": [{"neighbours": "4 In at 2.23 Å", "Bader_charge_e": -1.15}]}, {"line": "In 3d", "atom": "In3", "which": "the In whose bonds the defect changes most, or one of several such, which is on or near a site of its own, 2.2 Å from the nearest part of the defect", "neighbours_in_r²SCAN": "1 C at 2.18 Å and 2 P at 2.55 to 2.56 Å", "Bader_charge_in_r²SCAN_e": 0.88, "against": "the line of In in the perfect crystal", "shift_eV": {"r²SCAN": 0.28, "HSE06": 0.34, "PBEsol": 0.24}, "agreement_between_methods": "The three methods agree on the sign. They span 0.10 eV, or 35% of their mean size.", "parts_in_r²SCAN_eV": {"initial_state": 0.24, "screening": 0.04}, "alignment_and_images_included_in_r²SCAN_eV": -0.06, "reference_sites_in_r²SCAN": [{"neighbours": "4 P at 2.56 Å", "Bader_charge_e": 0.82}]}], "structure_in_r²SCAN": {"shape": "One O lies 0.35 Å from a 4-fold site of P, with 3 In at 2.21 Å. One C lies on a 4-fold site of P, with 4 In at 2.18 to 2.26 Å. Those two atoms are 4.50 Å apart.", "largest_force_eV_per_Å": 0.03, "triplet_above_the_closed_shell_at_this_structure_and_k_point_eV": 1.43, "references": {"C_P(-1)": "One C lies on a 4-fold site of P, with 4 In at 2.23 Å.", "O_P(+1)": "One O lies on a 4-fold site of P, with 4 In at 2.34 Å."}, "primitive_cell_Å": ["2.9534 -2.9534 0.0000", "-2.9534 0.0000 -2.9533", "2.9534 2.9534 0.0000"], "supercell_matrix": [[-3, -6, -3], [-3, 0, 3], [-3, 0, -3]], "nearest_image_Å": 17.7}, "run_times": ["r²SCAN relaxation in VASP, with core levels and a triplet's single point, 3 runs (216 atoms): 1,358 to 8,267 s each on 16 vCPUs (AMD EPYC).", "r²SCAN relaxation of the perfect cell in VASP, with core levels (216 atoms): 463 s on 16 vCPUs (Intel Xeon).", "r²SCAN single point in VASP, and its Bader charges in critic2, 4 runs (216 atoms): 436 to 891 s each on 16 vCPUs (AMD EPYC).", "r²SCAN single points without a core hole and with each, in VASP, from a semilocal warm-up, 6 runs (216 atoms): 1,281 to 2,503 s each on 16 vCPUs (AMD EPYC, Intel Xeon).", "HSE06 single point without a core hole, in VASP, from a semilocal warm-up, 6 runs (216 atoms): 1,694 to 3,882 s each on 16 vCPUs (AMD EPYC, Intel Xeon).", "HSE06 single point with a core hole, in VASP, from a semilocal warm-up, 7 runs (216 atoms): 2,117 to 2,840 s each on 16 vCPUs (AMD EPYC, Intel Xeon).", "PBEsol single points without a core hole and with each, in VASP, from a semilocal warm-up, 6 runs (216 atoms): 497 to 1,081 s each on 16 vCPUs (AMD EPYC).", "PBEsol single point without a core hole, in VASP, from a semilocal warm-up (216 atoms): 196 s on 16 vCPUs (Intel Xeon)."]}